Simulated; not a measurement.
{"formula": "Mg2OSe", "space_group": "Pmmn", "property": "point defect", "of": {"defect": "Al on Mg's site", "site": ["Mg", "2b", 0.25, 0.75, 0.4538]}, "method": {"name": "r²SCAN supercell at one k-point, searched from several starting structures in PBEsol, corrected for its size, and set against HSE06's band edges", "program": "VASP 6.6.1, with our DFT code for the band edges and the permittivity, and pydefect 0.10.1 for the correction"}, "notes": ["Charges from +1 to −1 were calculated, in a supercell of 64 atoms whose images lie 10.9 Å apart. There, at one mean-value k-point, away from Γ, VASP relaxed eleven defect structures with PBEsol, and then, with r²SCAN, the best at each charge that the defect held. A relaxation stops, often at its first step in the second functional, once it is predicted to gain under 4 meV more in the first or 8 meV in the second, and that gain is counted. One that runs out of steps may have up to 50 meV left. The size correction (after Kumagai and Oba) uses a static permittivity of 12.6 to 15.2 by axis. Of two sites it is on the one that is lowest at a charge of +1, by 0.53 eV in PBEsol. Its other charges were started only there, and on another site its levels may differ.", "Aligned by the mean electrostatic potential, HSE06's valence-band top lies 0.36 eV below r²SCAN's, and its conduction-band bottom 0.12 eV below r²SCAN's, whose gap is 3.33 eV with the supercell's settings. Unless it is said below, a deep level stays put while those edges move, so its depth changes by that edge's shift.", "The remaining notes are on the crystal's structure and ground state.", "The gap in r²SCAN is typically 20 to 30% too narrow, by our tests."], "caution": "Some of these results are doubtful; see the notes after them.", "structure": {"origin_choice": 2, "cell": {"a": 3.684, "b": 4.047, "c": 8.092}, "sites": [["Mg", "2a", 0.25, 0.25, 0.1697], ["Mg", "2b", 0.25, 0.75, 0.4538], ["O", "2a", 0.25, 0.25, 0.4237], ["Se", "2a", 0.25, 0.25, 0.8339]], "relaxed_in": "r²SCAN", "starting_structure": "a calculated one from the Alexandria database"}, "values": {"host_band_gap_eV": 3.57, "stable_charges": [1, 0], "further_charges_may_be_stable": true, "transition_levels": [{"charges": "+1/0", "above_valence_band_eV": null, "below_conduction_band_eV": null}], "formation_energy_with_fermi_level_at_valence_band_top_eV": {"+1": -1.35, "0": null}, "formation_energy_with_fermi_level_in_mid_gap_eV": 0.44, "growth_for_these_energies": {"favours_the_defect": "most", "chemical_potentials_from_elements_at_0_K_eV": {"Al": 0.0, "Mg": -0.33}, "in_equilibrium_with": ["the phases into which the crystal would decompose, in its place", "elemental Al", "solid MgO from the Materials Project", "solid MgAl₂O₄ from the Materials Project"]}, "unpaired_electrons": {"+1": 0, "0": 1}}, "ground_state": {"method": "r²SCAN", "program": "our DFT code", "energy_above_hull_meV_per_atom": 71, "magnetic_order": "none"}, "notes_on_the_results": {"notes": ["It isn't known whether the defect can turn negative.", "At a charge of +1, it has 4 O at 1.89 Å and 2 Se at 3.02 Å, where Mg had 4 O at 2.04 to 2.09 Å and 2 Se at 2.97 Å. At a charge of 0 the defect has the localised electron. 31% of its orbital is on one Al, with 26% in all on two Se and 19% in all on two O nearby. The Al's 4 bonds to O, of 1.89 Å, lengthen by between 0.02 and 0.11 Å.", "These energies put the crystal 71 meV per atom above its competing phases of other formulas, so it is taken as level with them, which narrows the chemical potentials' range or fixes them.", "The following capture's numbers are only for information, and aren't settled, since the energy of one of its two charges isn't. At a charge of 0 the defect can capture a hole from the valence-band top, which frees 3.30 eV. The atoms then move, by 3.4 amu^½ Å in mass-weighted distance, and give 1.29 eV to phonons, so the emission peaks at 2.01 eV. Of that relaxation, 0.29 eV is the correction for the cell's size, mostly for the ions' polarisation beyond it. The motion and its forces are only those within the cell. By the forces that set off that motion, the phonons' mean energy is 49 meV, and so the Huang–Rhys factor is 26. That makes the band 0.59 eV wide at half its height in the cold, and 0.69 eV at 300 K. The two states' parabolas cross 0.79 eV up, which is the classical barrier to capture without light. Any error in HSE06's gap passes into these energies.", "At a charge of 0 the electron is loosely trapped. In our tests such ones came out up to 1.1 eV deeper than in HSE06, so that charge's energy and levels aren't settled.", "These numbers aren't settled, and are only for information. With the Fermi level at the valence-band top, the formation energy came out at 1.95 eV at a charge of 0. A localised carrier's energy is from an orbital of the distorted cell without it, and moves with its band edge from r²SCAN to HSE06. Counted from the valence-band top, the runs put the level (+1/0) at 3.30 eV.", "With the Fermi level at the valence-band top, the formation energy is 6.75 eV at a charge of −1. By these runs that charge is never stable, and in a larger cell the defect may not keep it.", "O₂ is taken as no richer than at 1000 K and 1 bar, and all else is at 0 K. With the Fermi level less than 1.35 eV above the valence-band top its energy is below zero, so it would form until it had pushed the Fermi level back. No growth is in equilibrium with so unstable a crystal. Its own atoms' chemical potentials are on average 0.07 eV higher than those that are used, and one element's may be many times that, which would shift the formation energies, but not the levels.", "Only the nearest neighbours are listed, so longer bonds may be left out. HSE06 often makes so wide a gap too narrow, by a few tenths of an eV or, in the widest, by over 2 eV, so levels may lie further from one edge or both than is given, and one just inside the true gap may be missed. The edges' error also passes into the formation energies of charged states, and of those with a shallow or localised carrier."], "on_the_method": {"known_error": "Twenty donors' levels were 0.15 eV from measured ones on average, but the seven deeper than 0.1 eV were 0.4 off and the worst 1.4; formation energies were 0.5 eV off for Schottky and Frenkel pairs, nearly all in halides, and a like calculation of neutral oxygen vacancies was 0.8 eV off."}}, "run_times": {"this_property": ["Our DFT code, r²SCAN single point (8 atoms, 72 k-points): 5 s on 4 vCPUs (Intel Xeon 6975P-C).", "Our DFT code, HSE06 single point with band energies (8 atoms, 75 k-points, bands at 3 k-points): 28 s on 16 vCPUs (Intel Xeon).", "Our DFT code, r²SCAN single point with band energies (8 atoms, 160 k-points, bands at 4 k-points): 5 s on 4 vCPUs (AMD EPYC 9R45).", "Our DFT code, r²SCAN DFPT Γ-point phonons, permittivity and Born charges with their ground state (8 atoms, 72 k-points, 500-point k-mesh for the density and further k-points of its own for the field's response): 26 s on 16 vCPUs (AMD EPYC).", "pydefect, finite-size charge corrections, 14 runs: 2 to 3 s each on 4 vCPUs (AMD EPYC), summing to 31 s.", "Its runs, timed or not, include those on the perfect crystal, and any on an element, but not those behind its hull of competing phases."]}}